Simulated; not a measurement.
{"formula": "Sc2Co2Sn2C", "space_group": "C2/m", "property": "Mössbauer parameters", "of": {"nucleus": "119Sn"}, "method": {"name": "r²SCAN", "program": "dft", "known_error": "In our tests its isomer shifts missed 27 measured ones by 0.12 mm/s on average, and its splittings were typically a quarter off, and too large for tin(II)."}, "notes": ["The parameters are for atoms at rest. Velocities are for the γ ray of 23.87 keV. The splitting has the sign of eQVzz, for the excited level's tabulated quadrupole moment Q of −132 mb (Stone, IAEA, INDC(NDS)-0833, 2021).", "The hyperfine field rests on the calculated magnetic order, leaves out its orbital and dipolar parts, and isn't given as a value. At Sb in Pd₂MnSb it was 15% too large (Phys. Rev. C 13, OSTI 7362589).", "The isomer shift is against CaSnO₃ or SnO₂, from the density at the nucleus by a straight line that is fitted to the measured shifts of 27 sites. How well it ranks similar crystals hasn't been tested.", "Spin–orbit coupling is left out, which can move the gradients at and beside Sn. In our tests it moved some heavy elements' by next to nothing, and Bi's in Bi₂Se₃ by over half.", "The gradients are those of the magnetic state, whose order, uneven filling of the orbitals or slight distortion can give a site a gradient or an asymmetry that the structure's symmetry forbids.", "The remaining notes are on the crystal's structure and ground state.", "r²SCAN puts the magnetic metals Cr, Fe and Co too low in energy beside many of their compounds, so one that has been made can seem unstable, most of all where that element is among its competing phases. r²SCAN puts grey tin, the reference for Sn, about 0.1 eV per atom too far below white tin, the metal (against the real difference in Mehl et al., arXiv:2010.07168). So a metal's formation energy can be about 0.1 eV too high for each Sn atom, as our fit to measured intermetallics also finds, with a wide scatter. That changes its energy above the hull only where elemental Sn is a competing phase.", "r²SCAN can give a metal moments that are too large, or that the real one lacks, and can choose the wrong order."], "structure": {"cell": {"a": 10.921, "b": 3.561, "c": 7.174, "beta": 123.3}, "sites": [["Sc", "4i", 0.4588, 0, 0.7553], ["Co", "4i", 0.1773, 0, 0.0448], ["Sn", "4i", 0.1609, 0, 0.6696], ["C", "2a", 0, 0, 0]], "relaxed_in": "r²SCAN", "starting_structure": "a calculated one from the Alexandria database"}, "values": {"sites": {"Sn": {"isomer_shift_mm_per_s": 1.86, "quadrupole_splitting_mm_per_s": 1.18, "Vzz_1e21_V_per_m2": -14.2, "asymmetry": 0.12, "Vzz_axis": "along c (towards a neighbouring Co)", "contact_hyperfine_field_T": null}}}, "ground_state": {"method": "r²SCAN", "program": "dft", "energy_above_hull_meV_per_atom": 105, "magnetic_order": "antiferromagnetic"}, "notes_on_the_results": {"notes": ["At Sn the calculation gives a contact hyperfine field of size 2.4 T.", "By Löwdin's projections, Sn's valence shell holds 1.46 s and 3.09 p electrons, of which the p orbital along the axis of Vzz holds 1.16 electrons, and the two across it 0.97 each on average. These counts move charge from anions to cations, so they compare only between sites with like neighbours, and to about 0.03 electron. In our tests an imbalance of under 0.2 electron followed the gradient poorly. In a few test crystals an s electron was worth about +3.6 mm/s of shift, and a p electron −0.4."]}, "run_times": {"this_property": ["r²SCAN single point with electric field gradients, 2 runs (14 atoms, spin-polarised): 2.2 min (432 k-points) and 5.0 min (900 k-points) on 16 vCPUs (Intel Xeon).", "r²SCAN single point (14 atoms, 480 k-points, spin-polarised): 2.5 min on 16 vCPUs (Intel Xeon).", "Together these used 2.6 vCPU-hours."]}}